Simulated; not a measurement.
{"formula": "CaAgP", "space_group": "P-62m", "property": "point defect", "of": {"defect": "La on Ca's site"}, "method": {"name": "HSE06 supercell at one k-point, with the atoms held where r²SCAN left them after a search in PBEsol, and corrected for its size", "program": "VASP 6.6.1, with our DFT code for the band gap and the permittivities, and pydefect 0.10.1 for the correction", "known_error": "Twenty donors' levels were 0.13 eV from measured ones on average, but the eight deeper than 0.1 eV were 0.3 off and the worst 1.2; those tests had no host whose gap r²SCAN closes."}, "notes": ["Charges from +1 to −1 were calculated, in a supercell of 54 atoms whose images lie 10.9 Å apart. There, at one mean-value k-point, away from Γ, VASP relaxed ten defect structures with PBEsol, and then, with r²SCAN, the best at each charge that the defect held. A relaxation stops, often at its first step in the second functional, once it is predicted to gain under 4 meV more in the first or 8 meV in the second, and that gain is counted. One that runs out of steps may have up to 50 meV left. The size correction (after Kumagai and Oba) uses a static permittivity of 18 to 25 by axis, from our DFT code's perturbation theory with r²SCAN. That functional gives this crystal next to no gap, so the permittivity is a rough one, from a coarse k-mesh that avoids the points of high symmetry.", "A shallow level's depth isn't the hybrid's own, since the model takes its mass and permittivity from the study in r²SCAN."], "caution": "Some of these results are doubtful; see the notes after them.", "structure": {"cell": {"a": 7.031, "c": 4.184}, "sites": [["Ca", "3f", 0.4119, 0, 0], ["Ag", "3g", 0.7482, 0, 0.5], ["P", "1a", 0, 0, 0], ["P", "2d", "1/3", "2/3", 0.5]], "relaxed_in": "r²SCAN", "starting_structure": "a measured one from the Crystallography Open Database"}, "values": {"host_band_gap_eV": 0.15, "stable_charges": [1, 0], "transition_levels": [{"charges": "+1/0", "above_valence_band_eV": 0.15, "below_conduction_band_eV": 0.0, "kind": "shallow donor"}]}, "ground_state": {"method": "r²SCAN", "program": "our DFT code", "energy_above_hull_meV_per_atom": 0, "magnetic_order": "none"}, "notes_on_the_results": {"notes": ["VASP then ran HSE06 on two of the defect's structures and on the perfect cell, with the atoms held. Those are the states that were stable in r²SCAN or might become so, with any other spin that lay lowest in PBEsol but that neither of the two could hold, and the hybrid hasn't tested any other charge. The valence-band top is the perfect cell's highest level, moved by r²SCAN's step from its k-point to the true top, and the gap of 0.2 eV is HSE06's by our DFT code.", "As the Fermi level rises through the gap, the defect's charge goes from +1 to 0. (+1/0) is shallow: no deeper state of its electron was found, and a hydrogen-like model with a calculated band mass of 0.18 free-electron masses binds it by under 0.01 eV. No negative state was found to be stable in the gap.", "Counting from the valence-band top, the study from r²SCAN's energies, in the same gap, has (+1/0) shallow, under 0.01 eV from the conduction-band bottom by a hydrogen-like model.", "At a charge of +1, it has 5 P at 2.88 to 3.00 Å and 6 Ag at 3.20 to 3.35 Å, where Ca had 5 P at 2.90 to 2.98 Å and 6 Ag at 3.16 to 3.28 Å.", "Where La has a partly filled d or f shell, its levels are less sure, since its structures and spins come from semilocal functionals, and a hybrid too can misplace such a shell. At a charge of −1 the extra electrons spread widely from each of the search's usual starting structures that settled in PBEsol, whose conduction band lies too low. So four distorted starting structures were relaxed again at a k-point where that band lies 0.14 eV higher. None gave a settled structure with those electrons localised in the gap. A DX centre isn't ruled out.", "With so narrow a gap in r²SCAN the bands are far from parabolic, so the band mass is rough, and so is a shallow level's depth. Only the nearest neighbours are listed, so longer bonds may be left out.", "In r²SCAN the crystal's bands meet or nearly do, so its step to the valence-band top is rough.", "The remaining notes are on the crystal's structure and ground state.", "The ground state's bands, in r²SCAN, touch or overlap only slightly, and that functional can close a real gap."]}, "run_times": {"this_property": ["Our DFT code, r²SCAN single point (9 atoms, 96 k-points): 9 s on 4 vCPUs (AMD EPYC).", "Our DFT code, HSE06 single point with band energies, 3 runs (9 atoms, 112 k-points): from 54 s (bands at 1 k-point) to 71 s (bands at 3 k-points) on 16 vCPUs (AMD EPYC), summing to 3.1 min.", "Our DFT code, r²SCAN single point with band energies (9 atoms, 112 k-points, bands at 4 k-points): 10 s on 4 vCPUs (AMD EPYC).", "Our DFT code, r²SCAN DFPT permittivity and Born charges with their ground state (9 atoms, 54 k-points): 4.7 min on 4 vCPUs (AMD EPYC).", "Our DFT code, r²SCAN DFPT Γ-point phonons with their ground state (9 atoms, 54 k-points): 16 min on 4 vCPUs (AMD EPYC).", "pydefect, finite-size charge corrections, 10 runs: 2 to 3 s each on 4 vCPUs (AMD EPYC), summing to 29 s.", "Its runs, timed or not, include those on the perfect crystal, and the semilocal search for the defect's structures."]}}